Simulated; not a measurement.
{"formula": "Li7TaO6", "space_group": "R3", "property": "point defect", "of": {"defect": "Ni on Li's site", "site": ["Li", "9b", 0.0163, 0.7291, 0.564]}, "method": {"name": "r²SCAN supercell at one k-point, searched from several starting structures in PBEsol, relaxed in VASP, given its energies by single points in our DFT code, corrected for its size, and set against HSE06's band edges", "program": "VASP 6.6.1 for the supercells' structures, with our DFT code for their energies, our DFT code for the band edges and the permittivity, and pydefect 0.10.1 for the correction", "known_error": "Twenty-nine levels of Ti to Cu, nearly all in tetrahedral semiconductors, were 0.2 eV from measured ones on average, but both in gaps of over 3.5 eV were 0.8 too high; formation energies were 0.5 eV off for Schottky and Frenkel pairs, nearly all in halides, and a like calculation of neutral oxygen vacancies was 0.8 eV off. All those tests but the oxygen vacancies' had VASP's energies for the supercells, and not our DFT code's. The cells weren't relaxed again in our DFT code, which would usually change the energies only slightly. A capture's relaxation and emission peak are more sensitive to that."}, "notes": ["Where Ni has a partly filled d or f shell, its levels are less sure, since r²SCAN misplaces such a shell.", "The remaining notes are on the crystal's structure and ground state.", "In a wide-gap oxide of Ti, V, Nb, Ta, Mo or W, the gap in r²SCAN is typically 0 to 15% below the measured edge of absorption, by our tests."], "caution": "Some of these results are doubtful; see the notes after them.", "values": {"host_band_gap_eV": 6.1, "stable_charges": [3, 2, 1, 0, -1], "transition_levels": [{"charges": "+3/+2", "above_valence_band_eV": 0.31, "below_conduction_band_eV": 5.79}, {"charges": "+2/+1", "above_valence_band_eV": 1.32, "below_conduction_band_eV": 4.77}, {"charges": "+1/0", "above_valence_band_eV": 3.3, "below_conduction_band_eV": 2.8}, {"charges": "0/-1", "above_valence_band_eV": 4.46, "below_conduction_band_eV": 1.64}], "formation_energy_with_fermi_level_at_valence_band_top_eV": {"+3": -3.2, "+2": -2.89, "+1": -1.57, "0": 1.73, "-1": 6.19}, "formation_energy_with_fermi_level_in_mid_gap_eV": 1.48, "growth_for_these_energies": {"favours_the_defect": "most", "chemical_potentials_from_elements_at_0_K_eV": {"Ni": 0.0, "Li": -1.74}, "in_equilibrium_with": ["the phases into which the crystal would decompose, in its place", "elemental Ni", "solid Li₈Ta₂O₉ (structure by analogy)", "solid Li₂NiO₂ from the Materials Project"]}, "unpaired_electrons": {"+3": 2, "+2": 1, "+1": 2, "0": 1, "-1": 0}, "capture_of_a_carrier": {"charge_before": 0, "captures": "hole", "zero_phonon_line_eV": 3.3, "relaxation_energy_eV": null, "mean_phonon_energy_meV": null, "huang_rhys_factor": null, "classical_barrier_to_nonradiative_capture_eV": null, "emission_peak_if_radiative_eV": null, "emission_width_at_300_K_eV": null}}, "structure": {"cell": {"a": 5.516, "c": 14.574}, "sites": [["Li", "3a", 0, 0, 0], ["Li", "9b", 0.0059, 0.3893, 0.4619], ["Li", "9b", 0.0163, 0.7291, 0.564], ["Ta", "3a", 0, 0, 0.3475], ["O", "9b", 0.0487, 0.6766, 0.0949], ["O", "9b", 0.0555, 0.3539, 0.932]], "relaxed_in": "r²SCAN", "starting_structure": "a calculated one from the Materials Project"}, "ground_state": {"method": "r²SCAN", "program": "our DFT code", "energy_above_hull_meV_per_atom": 35, "magnetic_order": "none"}, "notes_on_the_results": {"notes": ["Charges from +3 to −1 were calculated, in a supercell of 84 atoms whose images lie 9.7 Å apart. There, at one mean-value k-point, away from Γ, VASP relaxed 25 defect structures with PBEsol, and then, with r²SCAN, the best at each charge that the defect held. A relaxation stops, often at its first step in the second functional, once it is predicted to gain under 4 meV more in the first or 8 meV in the second, and that gain is counted. One that runs out of steps may have up to 50 meV left. The size correction (after Kumagai and Oba) uses a static permittivity of 11.4 to 14.2 by axis. Of three sites it is on the one that is lowest at a charge of +1, by 0.51 and 0.69 eV in PBEsol. Its other charges were started only there, and on another site its levels may differ.", "Aligned by the mean electrostatic potential, HSE06's valence-band top lies 0.77 eV below r²SCAN's, and its conduction-band bottom 0.32 eV above r²SCAN's, whose gap is 5.01 eV with the supercell's settings. These values leave out spin–orbit coupling, which narrows the ground state's gap by 0.05 eV. Unless it is said below, a deep level stays put while those edges move, so its depth changes by that edge's shift.", "The formation energies and levels are from single points in our DFT code with r²SCAN, at the same k-point, on the structures that VASP relaxed: the perfect cell's and the defect's at charges of +3, +2, +1, 0 and −1. The elements' energies are our DFT code's too, as the chemical potentials are. The structures, the spins, the orbitals that decide which states count and the relaxation that follows a capture are VASP's. So are r²SCAN's own gap and band edges above, and the energy by which the perfect crystal traps a carrier, which therefore compares only roughly with the energies here.", "At a charge of +1, with two unpaired electrons and 81% of the atoms' spin on one Ni, it has 4 O at 1.90 to 2.12 Å and 1 Li at 2.54 Å, where Li had 4 O at 1.94 to 1.98 Å and 1 Li at 2.34 Å, and lies 0.3 Å off the site, and one Li atom has moved 0.9 Å towards the defect's site. At a charge of 0, with one unpaired electron and 87% of the atoms' spin on one Ni, it has 3 O at 1.88 to 2.10 Å, where Li had 4 O at 1.94 to 1.98 Å and 1 Li at 2.34 Å (of which 1 Li is now 2.82 Å away and 2 O are now 2.59 to 3.00 Å away), and lies 1.0 Å off the site. At a charge of +2, with one unpaired electron and 76% of the atoms' spin on one Ni, it has 5 O at 1.85 to 2.03 Å, where Li had 4 O at 1.94 to 1.98 Å and 1 Li at 2.34 Å (of which 1 Li is now 2.62 Å away), and lies 0.4 Å off the site, and one Li atom has moved 1.0 Å towards the defect's site. At a charge of +3, with two unpaired electrons and 58% of the atoms' spin on one Ni, it has 5 O at 1.80 to 2.02 Å, where Li had 4 O at 1.94 to 1.98 Å and 1 Li at 2.34 Å (of which 1 Li is now 2.63 Å away), and lies 0.3 Å off the site, and one Li atom has moved 0.9 Å towards the defect's site. At a charge of −1, it has 2 O at 1.87 Å, where Li had 4 O at 1.94 to 1.98 Å and 1 Li at 2.34 Å (of which 1 Li is now 2.61 Å away and 2 O are now 2.61 to 2.93 Å away), and lies 0.8 Å off the site.", "These energies put the crystal 35 meV per atom above its competing phases of other formulas, so it is taken as level with them, which narrows the chemical potentials' range or fixes them.", "At a charge of 0 the defect can capture a hole from the valence-band top, which frees 3.30 eV. The energy that the atoms then give to phonons is too sensitive to the small forces that were left on the initial structure, so it isn't given, and nor is what follows from it. Any error in HSE06's gap passes into these energies. Transitions within Ni's own d or f shells weren't calculated. The hole is taken from its band's edge, though by this method it first traps itself in this crystal, by 0.92 eV, which would lower the zero-phonon line by as much.", "O₂ is taken as no richer than at 1000 K and 1 bar, and all else is at 0 K. With the Fermi level less than 1.57 eV above the valence-band top its energy is below zero, so it would form until it had pushed the Fermi level back.", "The size correction reaches 1.8 eV, so the energy at a charge of +3 is less sure. The level (+3/+2) lies inside r²SCAN's own valence band, and would leave the gap if it moved with that edge to HSE06's. By this method, the last hole at a charge of +3 is bound hardly more deeply, if at all, than one that traps itself in the perfect crystal, which gains 0.92 eV with its self-interaction avoided. So it may belong or pass to the host, and that charge may not be stable. Only the nearest neighbours are listed, so longer bonds may be left out. In such a compound of Ta, HSE06's gap may be too wide as well as too narrow, and the levels' depths err with it. The edges' error also passes into the formation energies of charged states, and of those with a shallow or localised carrier."]}, "run_times": {"this_property": ["Our DFT code, HSE06 single point with band energies (14 atoms, 50 k-points, bands at 4 k-points): 29 s on 16 vCPUs (AMD EPYC).", "Our DFT code, r²SCAN single point with band energies (14 atoms, 196 k-points, bands at 4 k-points): 10 s on 4 vCPUs (AMD EPYC).", "Our DFT code, r²SCAN DFPT Γ-point phonons, permittivity and Born charges with their ground state (14 atoms, 4×4×4 k-mesh, further k-points of its own for the field's response): 13 s on 16 vCPUs (AMD EPYC).", "pydefect, finite-size charge corrections, 29 runs: 2 to 4 s each on 4 vCPUs, summing to 74 s.", "Our DFT code, r²SCAN single point, 6 runs (84 atoms, 1 k-point): from 27 s to 89 s (spin-polarised, charged cell) on 4 vCPUs (Intel Xeon), summing to 5.9 min.", "Its runs, timed or not, include those on the perfect crystal, and any on an element, but not those behind its hull of competing phases."]}}